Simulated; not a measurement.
{"formula": "La6SnBi2Te3", "space_group": "C2/m", "property": "Mössbauer parameters", "of": {"nucleus": "119Sn"}, "method": {"name": "r²SCAN+rVV10", "program": "dft", "known_error": "In our tests its isomer shifts missed 27 measured ones by 0.12 mm/s on average, and its splittings were typically a quarter off, and too large for tin(II)."}, "notes": ["The parameters are for atoms at rest. Velocities are for the γ ray of 23.87 keV. The splitting has the sign of eQVzz, for the excited level's tabulated quadrupole moment Q of −132 mb (Stone, IAEA, INDC(NDS)-0833, 2021).", "The isomer shift is against CaSnO₃ or SnO₂, from the density at the nucleus by a straight line that is fitted to the measured shifts of 27 sites. How well it ranks similar crystals hasn't been tested.", "Spin–orbit coupling is left out, which can move the gradients at and beside Sn, Bi and Te. In our tests it moved some heavy elements' by next to nothing, and Bi's in Bi₂Se₃ by over half."], "structure": {"cell": {"a": 20.144, "b": 4.632, "c": 9.252, "beta": 102.93}, "sites": [["La", "4i", 0.1629, 0, 0.0829], ["La", "4i", 0.167, 0, 0.582], ["La", "4i", 0.5001, 0, 0.2411], ["Sn", "2a", 0, 0, 0], ["Bi", "4i", 0.333, 0, 0.6656], ["Te", "2c", 0, 0, 0.5], ["Te", "4i", 0.332, 0, 0.1666]], "relaxed_in": "r²SCAN+rVV10", "starting_structure": "a calculated one from the Alexandria database"}, "values": {"sites": {"Sn": {"isomer_shift_mm_per_s": 1.96, "quadrupole_splitting_mm_per_s": -0.13, "Vzz_1e21_V_per_m2": 1.49, "asymmetry": 0.47, "Vzz_axis": "at 57° to its shortest bond (to La)"}}}, "ground_state": {"method": "r²SCAN+rVV10", "program": "dft", "energy_above_hull_meV_per_atom": 9, "magnetic_order": "none"}, "notes_on_the_results": {"notes": ["At Sn, a coarser mesh of k-points changes the quadrupole splitting by 0.02 mm/s.", "By Löwdin's projections, Sn's valence shell holds 1.39 s and 3.26 p electrons, of which the p orbital along the axis of Vzz holds 1.09 electrons, and the two across it 1.08 each on average. These counts move charge from anions to cations, so they compare only between sites with like neighbours, and to about 0.03 electron. In our tests an imbalance of under 0.2 electron followed the gradient poorly. In a few test crystals an s electron was worth about +3.6 mm/s of shift, and a p electron −0.4."]}, "run_times": {"this_property": ["r²SCAN+rVV10 single point with electric field gradients, 2 runs (12 atoms): 22 s (240 k-points) and 43 s (540 k-points) on 16 vCPUs (AMD EPYC).", "r²SCAN+rVV10 single point (12 atoms, 240 k-points): 32 s on 16 vCPUs (AMD EPYC).", "Together these used 26 vCPU-minutes."]}}